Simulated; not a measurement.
{"formula": "K2ScNpS4", "space_group": "P2/m", "property": "electric field gradients and quadrupole couplings", "method": {"name": "r²SCAN+rVV10", "program": "dft", "known_error": "In our tests on 74 crystals, none a known magnet or with a U, 83 quadrupole couplings lay typically 10% from the measured ones, but small ones can be far off, and in four salts with nearly degenerate d orbitals Fe's Mössbauer splittings were mostly 1.6 to 3 times too large."}, "notes": ["The gradients are for atoms at rest. Vzz is the tensor's principal value of largest size. A coupling is the size of eQVzz/h, for the isotope's tabulated quadrupole moment Q (Stone, IAEA, INDC(NDS)-0833, 2021). A site's number counts its element's sites in the structure's order.", "Spin–orbit coupling is left out, which can move the gradients at and beside Np. In our tests it moved some heavy elements' by next to nothing, and Bi's in Bi₂Se₃ by over half.", "The gradients are those of the magnetic state, whose order, uneven filling of the orbitals or slight distortion can give a site a gradient or an asymmetry that the structure's symmetry forbids. Where it makes a site's atoms differ, the largest is given. An NQR line leaves out the hyperfine field of that order, which would split it.", "The remaining notes are on the crystal's structure and ground state.", "A partly filled 5f shell has several states in r²SCAN, and a calculation can end in one that is up to 0.1 eV per atom above the lowest, with another gap and another ranking of the magnetic orders.", "The ground state's moments on neptunium are the spins alone, without the orbital moments that spin–orbit coupling brings. The real moments on neptunium, and their order, may be quite different, or they may vanish.", "r²SCAN puts the filled 5f levels of neptunium too high and the empty ones too low, so the real gap may be much wider than r²SCAN's.", "With spin–orbit coupling a gap in r²SCAN+rVV10 is usually too narrow, so it needn't be nearer the real one than the gap without.", "r²SCAN+rVV10 can choose the wrong magnetic order, or give one to a crystal that really has none."], "caution": "The crystal's structure or ground state is in some doubt; see the notes after the results.", "structure": {"cell": {"a": 6.904, "b": 3.98, "c": 7.591, "beta": 107.53}, "sites": [["K", "1a", 0, 0, 0], ["K", "1e", 0.5, 0.5, 0], ["Sc", "1f", 0, 0.5, 0.5], ["Np", "1g", 0.5, 0, 0.5], ["S", "2m", 0.2172, 0, 0.6969], ["S", "2n", 0.2479, 0.5, 0.2965]], "relaxed_in": "r²SCAN+rVV10", "starting_structure": "a calculated one from the Alexandria database"}, "values": {"sites": {"K1": {"Vzz_1e21_V_per_m2": -2.39, "asymmetry": 0.18, "isotope": "39K", "quadrupole_coupling_size_MHz": 3.48, "highest_NQR_line_MHz": 1.75}, "K2": {"Vzz_1e21_V_per_m2": -1.74, "asymmetry": 0.14, "isotope": "39K", "quadrupole_coupling_size_MHz": 2.53, "highest_NQR_line_MHz": 1.27}, "Sc": {"Vzz_1e21_V_per_m2": 0.94, "asymmetry": 0.36, "Vzz_axis": "at 88° to its shortest bond (to S)", "isotope": "45Sc", "quadrupole_coupling_size_MHz": 5.02, "highest_NQR_line_MHz": 1.06}, "Np": {"Vzz_1e21_V_per_m2": null}, "S1": {"Vzz_1e21_V_per_m2": -2.43, "asymmetry": 0.5, "isotope": "33S", "quadrupole_coupling_size_MHz": 4.07, "highest_NQR_line_MHz": 2.12}, "S2": {"Vzz_1e21_V_per_m2": 2.46, "asymmetry": 0.6, "isotope": "33S", "quadrupole_coupling_size_MHz": 4.12, "highest_NQR_line_MHz": 2.18}}}, "ground_state": {"method": "r²SCAN+rVV10", "program": "dft", "energy_above_hull_meV_per_atom": 22, "magnetic_order": "ferromagnetic", "kind_of_order_is_decided_in_this_method": false}, "notes_on_the_results": {"notes": ["In 10²¹ V/m², Vzz comes out as +20.3 (asymmetry 0.42) at Np. That isn't given as a value, since the f shell may be partly filled, and this calculation can't be relied on for which of its orbitals are filled.", "The remaining notes are on the crystal's structure and ground state.", "The magnetic order is undecided, since the lowest states are too close to rank with confidence.", "The gap depends on the order: in r²SCAN+rVV10 and on the same k-points, another state, with opposed spins and no net moment, has a gap that is 0.12 eV wider."]}, "run_times": {"this_property": ["r²SCAN+rVV10 single point with electric field gradients (8 atoms, 288 k-points, spin-polarised): 5.0 min on 16 vCPUs (Intel Xeon)."]}}